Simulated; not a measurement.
{"formula": "Mg5Ni6Si", "space_group": "Immm", "property": "Bader charges", "method": {"name": "r²SCAN, with Bader's analysis of the density", "program": "our DFT code", "known_error": "In our tests on over 100 crystals, our DFT code's and VASP's mean charges of an element differed by 0.01 e in the median, and by about 0.3 e at most, in perchlorates, where our DFT code's match a calculation with all the electrons."}, "notes": ["Sites are numbered by element in the order of the structure's list, and are given only where an element's atoms differ by 0.05 e or more.", "A Bader charge is not an oxidation state: in a salt it's usually smaller, and in an alloy it also counts how the atoms share the space.", "Our own script averages the atoms' charges, and gives any maximum of the density on a bond between two like atoms of a non-metal or metalloid to those atoms.", "Electrons between the atoms, as in an electride, count as an atom's unless the density has a maximum there."], "values": {"mean_charges_e": {"Mg": 1.56, "Ni": -1.32, "Si": 0.11}, "charges_of_unlike_sites_e": {"Ni1": -0.99, "Ni2": -1.48}, "mean_basin_volumes_Å3": {"Mg": 5.3, "Ni": 19.7, "Si": 13.1}}, "structure": {"cell": {"a": 4.207, "b": 5.94, "c": 12.64}, "sites": [["Mg", "2a", 0, 0, 0], ["Mg", "4i", 0, 0, 0.32], ["Mg", "4j", 0.5, 0, 0.163], ["Ni", "4h", 0, 0.2144, 0.5], ["Ni", "8l", 0, 0.2728, 0.1516], ["Si", "2d", 0.5, 0, 0.5]], "relaxed_in": "r²SCAN", "starting_structure": "a calculated one from the Alexandria database"}, "ground_state": {"method": "r²SCAN", "program": "our DFT code", "energy_above_hull_meV_per_atom": 86, "magnetic_order": "none"}, "run_times": {"this_property": ["Our DFT code, r²SCAN single point with Bader charges (12 atoms, 540 k-points): 64 s on 4 vCPUs (Intel Xeon)."]}}